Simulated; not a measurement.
{"step": "Ta(CH3O)* → Ta* + CH3O*", "face": "TaSi₂(10-12)", "about": "Part of a network of reactions for the thermal atomic layer deposition of TaSi2 on itself. The slab was cut from the crystal at rev-vdW-DF2's lattice (a = 4.800, c = 6.586 Å), and is 7.6 Å thick, with its lowest 52% of atoms held and Si outermost. In rev-vdW-DF2 it had the lowest surface energy of 24 endings of 6 low-index faces that aren't polar, each in its smallest cell, at chemical potentials midway between those of the film's equilibria with its two neighbouring solids. In rev-vdW-DF2's tests of this slab with Cl, CO and an adatom, a finer k-mesh than the energies' moved an energy of adsorption by up to 0.009 eV (0.6%), a wider cell (where the site was the same) by 0.01 eV (0.7%), and more held layers by 0.06 eV (3.8%), where the percentages are of those energies' mean size.", "method": "Plane-wave PAW DFT in our DFT code. rev-vdW-DF2 made the structures and vibrations, from starts that learned potentials proposed, and r²SCAN+rVV10, optB88-vdW and RPBE are single points on those structures. optB88-vdW is close kin to rev-vdW-DF2, so their agreement shows little, and RPBE has no dispersion, so it binds large fragments too weakly. A star marks what is adsorbed. Each fragment is alone in its cell on a clean face, where a film that grows is crowded and rough. Energies are electronic, with no zero-point energy unless they say so. The slab is Ta27Si60, with its lowest 45 atoms held, in a cell of 1.53 nm² by 25 Å, with a dipole correction. Its k-mesh is 2×2 shifted for structures and 3×3 shifted for energies, which are extrapolated from a Gaussian smearing of 0.2 eV. Each energy had a search for lower electronic states. rev-vdW-DF2's also tested for a magnet, and the other methods have spin only where it found one. Wavenumbers are with the slab held still, so by the reduced mass the stretch of a bond to one of its atoms is too low, by up to about half where that atom is much the lighter. Reactants and products are each at their lowest found, and apart, from runs that aren't among those timed here. Atoms count as bonded within 1.22 times the sum of their covalent radii plus 0.1 Å, and hollows of different stacking aren't told apart.", "search": "The learned potential PET-MAD began 18 scans and 40 guesses with the bonds half made, and refined the lowest, which it also tried at 24 other places. Another learned potential climbed from 32 copies of the lowest tops. DFT tried 4 of the lowest paths, and a lower one may exist. Moves between sites and conformers are taken to be faster than the step. One calculator jumped between all these structures, which is the likely cause of any warning on its trajectory's energy.", "known_errors": ["Against 15 barriers of small molecules on Ru, Rh, Ir and NiAl, derived from measurements (three are those of functionals that match molecular beams, one of them RPBE), the mean absolute error was 0.41 eV (46% of the mean size) in rev-vdW-DF2, 0.50 (55%) in r²SCAN+rVV10, 0.35 (39%) in optB88-vdW and 0.16 (18%) in RPBE. On average rev-vdW-DF2 put the 7 from the gas 0.56 eV (77%) too low, the 5 splittings on the surface 0.29 eV (31%) too low and the 3 recombinations 0.28 eV (22%) too high. In rev-vdW-DF2, 29 differences between them of over 0.2 eV (0.87 on average) were 58% off, and 86% had the right sign. So rev-vdW-DF2 missed our pass mark (0.2 eV and 25%, with differences under 50% off and 85% right in sign). RPBE met it. Trends between faces are barely tested. No measured case had a halogen, a precursor or a large ligand, or was on Mo or a silicide.", "In all 26 whole reactions that were checked against tabulated enthalpies (of metal halides, carbonyls and RuO₄), all four methods put the way from the gaseous precursor to the film too far uphill, by a mean 1.6 to 1.9 eV a molecule (47% to 57% of the mean size). Their spread doesn't show this error, and how it's shared among the steps is unknown.", "A random 162 steps were searched again on PET-MAD alone, about three times as hard and from another seed. In rev-vdW-DF2 its top was over 0.1 eV lower (about 14% of a typical barrier) in 24, and that much higher in 11. Only 10 of the lower ones were converged saddles that lead to the products, and those were at most 0.5 eV lower.", "As a test of the program alone, VASP made r²SCAN+rVV10 single points on the same structures for 1099 steps of smaller fragments without spin. Its barriers differed from our DFT code's by a mean 0.004 eV (0.6% of their mean size), and by at most 0.03."], "outcome": "The top is a saddle that was converged on DFT's forces, with a negative curvature along its mode. DFT relaxations from its two sides gave the structures before and after it. Those could stop at 0.05 eV/Å, so either may be a shelf and no true minimum.", "top_above_the_reactants_eV": {"r²SCAN+rVV10": 1.99, "optB88-vdW": 1.75, "RPBE": 2.11}, "reaction_energy_eV": {"rev-vdW-DF2": 1.05, "r²SCAN+rVV10": 1.07, "optB88-vdW": 1.04, "RPBE": 1.4, "range": "0.36 eV, 32% of their mean size (0.03 eV without RPBE)", "signs": "agree"}, "rates": {"about": "By transition-state theory, at kT/h over the highest in free energy of the top and the two sides, with no tunnelling, diffusion or count of equivalent paths. Where two fragments meet, a constant is per site, and is to be multiplied by both coverages. The adsorbate's atoms vibrate harmonically on a rigid slab, with imaginary modes and those under 50 cm⁻¹ raised to that, which understates the entropy of what is loosely bound.", "°C": [200, 300, 400], "forward": {"rev-vdW-DF2_zero_point_change_to_the_top_eV": -0.01, "rev-vdW-DF2_prefactor_over_the_top_at_300_°C_per_s": "4.5e+11", "log10_rate_constant_per_s": {"rev-vdW-DF2": [-7.7, -4.4, -2.0], "r²SCAN+rVV10": [-9.5, -5.8, -3.2], "optB88-vdW": [-6.9, -3.7, -1.4], "RPBE": [-10.8, -6.9, -4.1], "range": [3.9, 3.2, 2.7], "range_without_RPBE": [2.6, 2.1, 1.8]}}, "backward": {"rev-vdW-DF2_zero_point_change_to_the_top_eV": -0.02, "rev-vdW-DF2_prefactor_over_the_top_at_300_°C_per_s": "5.3e+12", "log10_rate_constant_per_s": {"rev-vdW-DF2": [4.6, 6.1, 7.1], "r²SCAN+rVV10": [3.1, 4.8, 6.0], "optB88-vdW": [5.4, 6.7, 7.6], "RPBE": [5.3, 6.7, 7.6], "range": [2.3, 1.9, 1.6], "range_without_RPBE": [2.3, 1.9, 1.6]}}}, "in_rev-vdW-DF2": {"apart": {"Ta(CH3O)*": "Ta to 5 Si and 2 Ta", "Ta*": "Ta to 5 Si and 2 Ta", "CH3O*": "O to 1 Si and 1 Ta"}, "along_the_path": {"before": {"eV_against_the_top_on_the_structures_mesh": -1.61, "parting_Ta1–O6_Å": 1.87, "bonded": "Ta to 3 Si and 3 Ta"}, "top": {"eV_against_the_top_on_the_structures_mesh": 0.0, "parting_Ta1–O6_Å": 3.11, "bonded": "Ta to 3 Si and 3 Ta; O to 1 Si"}, "after": {"eV_against_the_top_on_the_structures_mesh": -0.03, "parting_Ta1–O6_Å": 3.71, "bonded": "Ta to 3 Si and 3 Ta; O to 1 Si"}}, "at_the_top": {"bonds_to_the_slab_Å": {"Ta1–Si(s)": [2.47, 2.52, 2.58], "Ta1–Ta(s)": [2.7, 2.74, 3.43], "O6–Si(s)": [1.7]}, "own_bonds_Å": {"C2–H3": 1.1, "C2–H4": 1.1, "C2–H5": 1.1, "C2–O6": 1.44}, "bader_charge_e": -0.35, "bader_charges_e": {"Ta1": 0.47, "C2": 0.47, "H3": 0.01, "H4": 0.01, "H5": 0.02, "O6": -1.35}, "work_function_eV": {"clean": 4.94, "with_it": 4.44}, "d_band_centre_of_the_bonded_atoms_when_clean_eV": 0.61, "largest_move_of_a_slab_atom_Å": 0.74, "wavenumbers_cm-1": "23 55 112 128 141 146 148 237 490 992 1122 1145 1410 1432 1441 2906 2969 3018", "structure_Å": "Ta1 0.00 0.00 0.48; C2 2.95 2.27 2.76; H3 4.04 2.41 2.70; H4 2.46 3.25 2.61; H5 2.68 1.87 3.75; O6 2.50 1.34 1.77; Si(s) -0.08 -0.60 -2.03; Ta(s) 0.80 1.84 -1.32; Ta(s) -2.42 -1.74 -1.21; Ta(s) 2.15 -1.10 -0.81; Si(s) -2.32 0.71 -0.19; Si(s) -0.17 -2.44 0.15; Si(s) 3.03 1.29 0.15"}}, "doubts": ["Some of these results are doubtful; see the notes after them."], "notes_on_the_results": {"doubts": ["On a rigid slab the saddle has no imaginary mode, so its lowest one is left out of the rates."]}, "run_times": ["a search for a fragment's poses with the learned potential PET-MAD (93 atoms): 755 s on 16 vCPUs (AMD EPYC).", "a search for a step's saddles with the learned potential PET-MAD (93 atoms): 3,468 s on 16 vCPUs (Intel Xeon).", "rev-vdW-DF2 search for a saddle and its ends in our DFT code, with the learned potential PET-MAD choosing the steps, 2 runs (93 atoms): 991 to 1,293 s each on 16 vCPUs (AMD EPYC).", "rev-vdW-DF2 relaxation of a slab in our DFT code (87 atoms): 36 s on 16 vCPUs (AMD EPYC).", "rev-vdW-DF2 single point on a slab in our DFT code, with a search for lower electronic states, 3 runs (87 to 93 atoms): 24 to 1,142 s each on 16 vCPUs (AMD EPYC, Intel Xeon).", "r²SCAN+rVV10 single point on a slab in our DFT code, with a search for lower electronic states, 2 runs (87 to 93 atoms): 135 to 237 s each on 16 vCPUs (AMD EPYC).", "optB88-vdW single point on a slab in our DFT code, with a search for lower electronic states, 2 runs (87 to 93 atoms): 43 to 188 s each on 16 vCPUs (AMD EPYC, Intel Xeon).", "RPBE single point on a slab in our DFT code, with a search for lower electronic states, 2 runs (87 to 93 atoms): 48 to 272 s each on 16 vCPUs (AMD EPYC, Intel Xeon).", "searches for saddles and their ends with a learned potential, and not DFT (93 atoms): 12 s on one shared H100.", "rev-vdW-DF2 force constants of an adsorbate by finite differences in our DFT code (93 atoms): 2,277 s on 16 vCPUs (Intel Xeon)."]}